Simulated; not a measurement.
{"formula": "BaCa2IrO5", "space_group": "Immm", "property": "orbital make-up of the electronic states", "method": {"name": "r²SCAN, with Löwdin's projections of the states", "program": "our DFT code", "known_error": "In our tests on 61 crystals, our DFT code and VASP agreed within 0.05 eV on a centre and 1 point on a share nine times in ten, but another choice of orbitals often changes a share by 10 to 60% of itself, and typically moves a centre by 0.1 eV, or by 0.3 for an early metal's d and 0.7 for a metal's p."}, "notes": ["Our DFT code projects the states on free atoms' orbitals, made orthogonal by Löwdin's method, and our own script averages over energy, so counts and shares are approximate.", "A shell's centre is the mean energy of the middle 80% of its filled states, over all its element's atoms, and its marks are the means around their 10% and 90% points. Its count includes its share of the bonds, so a formally empty shell has one too.", "What a shell has below the lowest energy that is counted, as in the 2s bands of N, O and F, is left out, so its count can be short.", "Energies are from the Fermi level, and states are counted down to −12 eV, or −17 for Ba 5p. A shell may have gaps between its marks, so its centre is a mean and needn't be a level. Weight in a distant band can pull a mark far out, and the centre too.", "Densities of states are of both spins, and are converged to about 5%, except beside narrow peaks and in dips. Those at the Fermi level are averaged over about 0.1 eV, so beside a steep edge they take in its tail.", "The rest of the states lies in shells that aren't named, such as most elements' outer s, or in no orbital, as between the atoms. Most metals' empty p shells aren't projected on, so their neighbours' counts and shares take in part of that weight.", "The empty d shells of Ba and Ca are projected on for the shares, and not for the counts.", "The d shells of Ba and Ca are wide enough to take in part of the neighbours' states, so their weight at the Fermi level can be too high.", "These states are calculated without spin–orbit coupling, which would split Ba 5p and Ir 5d."], "structure": {"cell": {"a": 3.791, "b": 5.825, "c": 11.329}, "sites": [["Ba", "2a", 0, 0, 0], ["Ca", "4j", 0.5, 0, 0.2851], ["Ir", "2c", 0.5, 0.5, 0], ["O", "2d", 0.5, 0, 0.5], ["O", "8l", 0, 0.2341, 0.364]], "relaxed_in": "r²SCAN", "starting_structure": "a calculated one from the Alexandria database"}, "values": {"filled_shells": {"Ba 5p": {"electrons_per_atom": 5.9, "centre_eV": -12.52, "lower_mark_eV": -12.7, "upper_mark_eV": -11.6}, "Ir 5d": {"electrons_per_atom": 6.7, "centre_eV": -3.84, "lower_mark_eV": -7.3, "upper_mark_eV": -0.4}, "O 2p": {"electrons_per_atom": 5.2, "centre_eV": -3.64, "lower_mark_eV": -6.4, "upper_mark_eV": -1.6}}, "states_at_the_fermi_level_per_eV_per_atom": 0.21, "mean_states_per_eV_per_atom_in_ranges_from_the_fermi_level": {"−1.5 to 0 eV": 0.37, "−0.3 to 0 eV": 0.23, "0 to 0.3 eV": 0.28, "0 to 1.5 eV": 0.075}, "shares_at_the_fermi_level_percent": {"Ir 5d": 58, "O 2p": 35, "Ca 3d": 2, "Ba 5d": 2, "the rest": 2}, "states_at_the_fermi_level_per_eV_per_atom_of_its_element": {"Ba 5d": 0.035, "Ca 3d": 0.019, "Ir 5d": 1.08, "O 2p": 0.13}}, "ground_state": {"method": "r²SCAN", "program": "our DFT code", "energy_above_hull_meV_per_atom": 52, "magnetic_order": "none"}, "notes_on_the_results": {"notes": ["Within 1.5 eV of the Fermi level the density of states, per eV and atom and averaged over about 0.1 eV, is highest (0.63) at −0.55 eV. It stays above half of that from −1.13 to −0.28 eV. Unaveraged, it is under 0.002, as in a gap or a very light band, from about +0.49 to +1.44 eV.", "The remaining notes are on the crystal's structure and ground state.", "Spin–orbit coupling takes the ground state's density of states at the Fermi level from 0.21 to 0.26 per eV per atom."]}, "run_times": {"this_property": ["Our DFT code, r²SCAN single point with density of states, 4 runs (9 atoms, 18×18×18 k-mesh for the density of states, spin-polarised): from 80 s (10×10×10 k-mesh) to 3.0 min (15×15×15 k-mesh) on 16 vCPUs (AMD EPYC), summing to 8.0 min.", "Of these, the runs added for the analysis of the shells (methods run: r²SCAN) used 55 vCPU-minutes.", "Of these, the runs added for the analysis of the Fermi level (methods run: r²SCAN) used 73 vCPU-minutes.", "A calculation may also rest on runs that weren't added for it."]}}